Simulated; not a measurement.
{"material": "amorphous HfO₂", "defect": "Sc in place of Hf", "method": "These results are calculated by density functional theory, in the hybrid HSE06 unless a key names another functional. The film is modelled by 6 periodic cells, with no surface, which were chosen from 12 for a low energy and a wide gap. First the learned potential PET-MAD-S 1.6 quenched them from the melt at about 70 K/ps, with springs to keep hot anions from pairing. r²SCAN then aged each by keeping whichever of over 100 local disturbances lowered it, and r²SCAN+rVV10 relaxed it to zero stress. Plain r²SCAN then relaxed its atoms once more. Each site is a random Hf atom of a cell. The film only relaxes about the defect, and isn't melted or annealed with it, so an impurity that was there during growth may be bonded otherwise. Our plane-wave PAW DFT code relaxed each charge at fixed volume and spin, first in r²SCAN (500 eV) from distorted starts and from the neighbouring charges' structures, and then in HSE06 (450 eV) from the best of those, at Γ. Spin–orbit coupling and zero-point motion are left out. Charged cells have Kumagai and Oba's correction, and vertical levels that of Gake et al., both in our own code, with the film's dielectric constants from perturbation theory in r²SCAN, at Γ in one to three of its cells.", "known_error": "In our tests, mostly on vacancies, H and main-group guests in oxides and nitrides, a site's thermodynamic level in HSE06 moved by 0.05 eV in VASP at the same structures (root mean square), by 0.2 in a cell four times as large, and by 0.2 with 60% more starts, which moved a mean of six sites by 0.1. Most hardly moved, and a few by 1 eV or more. Those starts moved HSE06's vertical levels by 0.4 eV, and formation energies in both HSE06 and r²SCAN by 0.2, apart from two sites in Si₃N₄. Where we compared them, HSE06's gaps of such cells lay from about 1.5 eV under measured ones (SiO₂ and AlN) to about 1 over (Nb₂O₅), so whether a level near an edge is in a real film's gap isn't settled.", "check_against_measurements": "In HSE06, eleven vertical levels in amorphous oxides were 0.9 eV from measured absorption, photoemission and detrapping energies (root mean square), which misses our bar of 0.6, though an absorption also has the attraction that these leave out. The error in a change was 1.2 eV, against 2.1 for predicting none. HSE06's thermodynamic levels in two silicate glasses failed against redox potentials in melts: under 80% of pairs were in order, and changes were worse than predicting none. A melt compensates each charge and these cells don't, and the errors follow the defect's charge, by about 1 eV for each unit.", "definitions": "A level is the Fermi level at which two relaxed charges are equal in energy, whatever barrier lies between them. A vertical level keeps the atoms of its first charge, and has no attraction between electron and hole. Each method's edges are its own highest filled and lowest empty levels of the same cell with nothing added. They can be tail states, and they and the film's own traps can lie on the miscoordinated atoms that a fast quench leaves. U is the level at which a charge gains an electron less that at which it loses one. It is given only at sites where every carrier is on or beside the defect, and the spin on the Sc changes in both steps with no bond between anions made or broken, so its mean needn't be the difference of the mean levels. A carrier counts as spread if under about half of it lies in a sphere of 15 atoms' volume. So small a cell can't hold a shallow, hydrogen-like state. A state with no unpaired electron is spin-restricted. Each method has its own state of each charge, which is the lowest that it found, except that one with a spread carrier has to be 0.7 eV lower to count, and one with a carrier trapped elsewhere 0.5 eV. Charges that weren't tried can be lower, as the film itself can trap further carriers. A bond is any contact within 0.45 Å of the covalent radii's sum that no third atom bridges at over 80°. Formation energies have the Fermi level at the method's own valence edge, and exchange atoms with hcp Sc and hcp Hf. They leave out what the glass itself gained, where undoing the defect shows a gain. If the Sc held all the change, its formal valence would be the charge plus 4. An atom's spin or share is that in its Voronoi cell.", "charges_tried": ["0", "−1"], "site": "4 of 6", "place_angstrom": [4.37, 0.43, 7.4], "bonds_of_the_Hf_that_was_there_in_r2scan": "O at 2.00, O at 2.08, O at 2.10, O at 2.11, O at 2.14, O at 2.18, O at 2.27 Å", "the_host_cells_atoms_by_number_of_bonds_in_r2scan": {"Hf": {"5": 1, "6": 12, "7": 23}, "O": {"2": 1, "3": 48, "4": 23}}, "structure_before_relaxing_made_from_the_r2scan_host": {"lattice_angstrom": [[10.731, 0.354, -0.204], [0.352, 11.184, -0.263], [-0.196, -0.263, 11.079]], "positions_angstrom": {"Hf1": [8.15, 4.39, 10.36], "Hf2": [6.52, 8.17, 0.96], "Hf3": [5.05, 9.75, 4.28], "Hf4": [5.68, 4.62, 1.51], "Hf5": [9.13, 2.59, 6.93], "Hf6": [9.93, 0.0, 9.22], "Hf7": [9.82, 0.9, 3.98], "Hf8": [9.76, 9.43, 1.29], "Hf9": [4.0, 7.22, 2.78], "Hf10": [1.1, 4.89, 3.71], "Hf11": [6.21, 9.71, 9.57], "Hf12": [2.88, 9.16, 7.96], "Hf13": [6.88, 1.65, 9.15], "Hf14": [8.8, 4.62, 2.67], "Hf15": [0.75, 5.02, 8.54], "Hf16": [2.84, 2.95, 1.49], "Hf17": [4.22, 3.53, 9.6], "Hf18": [8.93, 1.56, 1.19], "Hf19": [5.09, 0.73, 1.25], "Hf20": [7.72, 10.66, 6.11], "Hf21": [0.79, 6.07, 0.69], "Hf22": [3.02, 6.62, 5.92], "Hf23": [1.5, 8.84, 3.81], "Hf24": [3.48, 6.77, 10.52], "Hf25": [1.32, 0.41, 6.57], "Hf26": [8.81, 7.66, 9.38], "Hf27": [3.44, 3.35, 5.3], "Hf28": [8.58, 8.11, 4.08], "Hf29": [6.67, 1.88, 3.67], "Hf30": [6.2, 4.93, 4.94], "Hf31": [9.03, 5.56, 6.01], "Hf32": [1.25, 0.03, 1.23], "Hf33": [10.7, 8.42, 6.75], "Hf34": [1.67, 1.64, 9.66], "Hf35": [5.88, 6.75, 8.15], "O36": [5.63, 9.95, 0.49], "O37": [5.1, 6.67, 1.01], "O38": [7.47, 6.11, 9.5], "O39": [10.81, 1.42, 2.28], "O40": [2.19, 3.48, 8.79], "O41": [7.95, 0.95, 5.09], "O42": [9.07, 11.05, 2.36], "O43": [10.54, 1.93, 5.62], "O44": [8.76, 2.49, 3.21], "O45": [7.03, 6.04, 6.59], "O46": [2.13, 6.72, 3.82], "O47": [0.91, 9.97, 7.49], "O48": [4.83, 2.74, 2.04], "O49": [7.5, 5.55, 1.09], "O50": [7.88, 6.13, 4.14], "O51": [3.53, 10.28, 5.97], "O52": [2.49, 0.38, 8.3], "O53": [5.38, 7.78, 9.98], "O54": [5.5, 0.1, 5.78], "O55": [1.67, 4.58, 1.75], "O56": [1.22, 2.21, 0.44], "O57": [6.34, -0.13, 8.14], "O58": [2.55, 7.16, 1.2], "O59": [5.06, 2.26, 8.2], "O60": [8.18, 8.28, 2.1], "O61": [4.12, 7.58, 7.42], "O62": [6.98, 1.55, 1.65], "O63": [10.22, 4.3, 7.11], "O64": [2.44, 3.2, 3.6], "O65": [2.91, 1.73, 6.24], "O66": [9.73, 9.28, 8.5], "O67": [1.78, 5.71, 10.11], "O68": [10.23, 11.03, 0.0], "O69": [3.05, 0.75, 1.72], "O70": [9.72, 6.76, 7.74], "O71": [7.91, 3.78, 5.74], "O72": [10.1, 5.19, 10.02], "O73": [3.5, 1.85, 10.62], "O74": [8.49, 0.78, 7.7], "O75": [9.36, 9.54, 5.64], "O76": [4.84, 5.41, 3.28], "O77": [4.58, 10.01, 8.48], "O78": [1.73, 8.3, 5.84], "O79": [1.09, 10.66, 4.57], "O80": [3.34, 9.27, 3.18], "O81": [6.86, 3.97, 3.11], "O82": [3.91, 4.5, 0.41], "O83": [5.89, 0.49, 10.49], "O84": [5.64, 8.46, 2.71], "O85": [1.08, 9.51, 1.84], "O86": [5.39, 2.95, 4.89], "O87": [10.1, 4.61, 4.29], "O88": [6.19, 3.38, 10.49], "O89": [7.15, 8.39, 8.21], "O90": [10.33, 7.99, -0.09], "O91": [2.65, 8.36, 9.71], "O92": [4.42, 7.64, 4.81], "O93": [6.98, 9.12, 4.89], "O94": [10.78, 1.75, 8.21], "O95": [1.06, -0.29, 10.27], "O96": [4.49, 5.06, 6.08], "O97": [8.91, 12.51, 9.95], "O98": [8.02, 9.16, -0.31], "O99": [4.52, 5.47, 9.13], "O100": [-0.42, 8.39, 3.39], "O101": [1.52, 6.6, 7.56], "O102": [5.43, 0.21, 3.24], "O103": [2.0, 4.79, 5.6], "O104": [8.94, 3.34, 11.97], "O105": [10.29, 6.02, 2.15], "O106": [8.04, 3.32, 8.59], "O107": [10.03, 7.14, 5.25], "Sc108": [4.37, 0.43, 7.4]}}, "gap_in_hse06_ev": 5.55, "gap_in_r2scan_ev": 4.42, "levels": [{"charges": "0/−1", "above_valence_edge_in_hse06_ev": 0.91, "below_conduction_edge_in_hse06_ev": 4.64, "above_valence_edge_in_r2scan_ev": 0.25, "notes_on_hse06": ["Here the spin changes on the atoms beside the Sc, and hardly on the Sc itself."]}], "vertical_levels": [{"from_charge": "0", "to_charge": "−1", "above_valence_edge_in_hse06_ev": 2.54, "below_conduction_edge_in_hse06_ev": 3.01}], "states_in_hse06": [{"charge": "0", "unpaired_electrons": 1, "carriers": "on or beside the defect", "lowest_of_the_charges_tried_at_fermi_levels": "below 0.91 eV", "formation_energy_in_r2scan_ev": 2.35, "bonds_of_the_added_Sc": "O at 1.98, O at 2.04, O at 2.05, O at 2.10, O at 2.20, O at 2.33, O at 2.53 Å", "atoms_with_most_spin": [{"atom": "O51", "spin": 0.78, "from_the_added_atom_angstrom": 2.5, "bonds": "Hf at 2.34, Hf at 2.41, Hf at 2.42, Sc at 2.53 Å"}, {"atom": "O78", "spin": 0.14, "from_the_added_atom_angstrom": 4.7, "bonds": "Hf at 2.13, Hf at 2.15, Hf at 2.17, Hf at 2.57 Å"}], "other_minima": [{"uncorrected_energy_over_this_in_hse06_ev": -0.23, "unpaired_electrons": 1, "carriers": "some trapped elsewhere in the film"}, {"uncorrected_energy_over_this_in_hse06_ev": 0.11, "unpaired_electrons": 1, "carriers": "some trapped elsewhere in the film"}, {"uncorrected_energy_over_this_in_hse06_ev": 0.41, "unpaired_electrons": 1, "carriers": "some trapped elsewhere in the film"}], "unpaired_electrons_tried_in_either_method": [1], "starts": {"HSE06": 4, "r²SCAN": 9}, "largest_force_ev_per_angstrom": 0.018, "relaxed_positions_of_atoms_that_moved_over_0.15_angstrom": {"O51": [3.35, 10.13, 5.85], "O54": [5.33, -0.09, 5.9], "Sc108": [4.39, 0.53, 7.53]}}, {"charge": "−1", "unpaired_electrons": 0, "lowest_of_the_charges_tried_at_fermi_levels": "above 0.91 eV", "formation_energy_in_r2scan_ev": 2.59, "correction_included_in_hse06_ev": 0.25, "bonds_of_the_added_Sc": "O at 2.00, O at 2.08, O at 2.13, O at 2.13, O at 2.19, O at 2.22, O at 2.32 Å", "unpaired_electrons_tried_in_either_method": [0], "starts": {"HSE06": 1, "r²SCAN": 7}, "largest_force_ev_per_angstrom": 0.034, "relaxed_positions_of_atoms_that_moved_over_0.15_angstrom": {"Hf25": [1.46, 0.31, 6.44], "O94": [10.65, 1.86, 8.4]}}]}